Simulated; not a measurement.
{"formula": "Mg2SnGeN4", "space_group": "Pmn2_1", "property": "pair of antisites", "of": {"defect": "Ge and Sn on each other's sites", "charge": 0}, "method": {"name": "r²SCAN supercell, relaxed in a fixed cell", "program": "dft", "known_error": "It wasn't checked against measurement; in our tests larger cells changed it by up to 0.52 eV, and may change it by more where the two atoms aren't neighbours or leave their sites."}, "notes": ["Two nearby atoms of unlike elements, from among Ge, Mg and Sn, were exchanged in a supercell of 64 atoms that repeats every 10.3 Å, and all atoms were relaxed in the fixed cell.", "Only the neutral defect was calculated, though in a crystal with a gap a charged one may cost less.", "The values leave out spin–orbit coupling.", "The remaining notes are on the crystal's structure and ground state.", "The gap in r²SCAN is typically 20 to 30% too narrow, by our tests."], "values": {"energy_to_exchange_two_nearby_atoms_eV": 0.39}, "structure": {"cell": {"a": 6.532, "b": 5.856, "c": 5.329}, "sites": [["Mg", "4b", 0.249, 0.1658, 0], ["Sn", "2a", 0, 0.3462, 0.4962], ["Ge", "2a", 0, 0.6665, 0.9935], ["N", "2a", 0, 0.364, 0.1066], ["N", "2a", 0, 0.6693, 0.6445], ["N", "4b", 0.2337, 0.824, 0.1063]], "relaxed_in": "r²SCAN", "starting_structure": "a calculated one from the Alexandria database"}, "ground_state": {"method": "r²SCAN", "program": "dft", "energy_above_hull_meV_per_atom": 19, "magnetic_order": "none"}, "notes_on_the_results": {"notes": ["The cheapest pair is Ge–Sn (3.27 Å), whose exchange takes 0.39 eV.", "The mean distance to the atoms that were nearest to each site goes from 1.87 to 2.05 Å with Sn on Ge's site (4 N) and from 2.08 to 1.89 Å with Ge on Sn's site (4 N). The only distance that shortens by 0.4 Å or more, to under 3.6 Å, is N–N, from 3.48 to 3.07 Å.", "The crystal's gap in r²SCAN is 1.95 eV, and the swap leaves no level deep in it, and no free electrons or holes.", "A learned potential (PET-OMat) gave DFT its first guesses, and found no other low minimum by pushing the atoms around this pair, leaving aside any in which it goes back. Also relaxed: Ge–Sn (3.25 Å), 0.10 eV higher; Mg–Sn (3.29 Å), 0.74 eV higher; Mg–Sn (3.28 Å), 0.78 eV higher; Mg–Sn (3.31 Å), 0.79 eV higher; Mg–Sn (3.42 Å), 0.90 eV higher. Further pairs were relaxed only with that potential, which puts Ge–Mg (3.25 Å), Ge–Mg (3.35 Å) and Ge–Mg (3.31 Å) higher, though it can misrank them."]}, "run_times": {"this_property": ["The learned potential PET-OMat, relaxations of a supercell with an antisite pair (64 atoms, 9 defect positions): 23 s on 16 vCPUs (Intel Xeon).", "r²SCAN relaxation in a fixed cell, 7 runs (64 atoms, 2×2×2 k-mesh): from 14 s (4 steps) to 25 s (5 steps) on 16 vCPUs (AMD EPYC), summing to 2.5 min.", "r²SCAN single point, 14 runs (64 atoms): from 19 s (2×2×2 k-mesh, spin-polarised) to 31 s (3×3×3 k-mesh) on 16 vCPUs (AMD EPYC), summing to 5.9 min.", "r²SCAN single point, 2 runs (16 atoms): 6 s (32 k-points) and 19 s (108 k-points) on 4 vCPUs (Intel Xeon 6975P-C).", "Together these used 2.3 vCPU-hours.", "Its runs, timed or not, include those on the perfect crystal."]}}